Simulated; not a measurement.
{"formula": "ScTaIr2Sb2", "space_group": "Pmn2_1", "property": "orbital make-up of the electronic states", "method": {"name": "r²SCAN, with Löwdin's projections of the states", "program": "our DFT code", "known_error": "In our tests on 61 crystals, our DFT code and VASP agreed within 0.05 eV on a centre and 1 point on a share nine times in ten, but another choice of orbitals often changes a share by 10 to 60% of itself, and typically moves a centre by 0.1 eV, or by 0.3 for an early metal's d and 0.7 for a metal's p."}, "notes": ["Our DFT code projects the states on free atoms' orbitals, made orthogonal by Löwdin's method, and our own script averages over energy, so counts and shares are approximate.", "A shell's centre is the mean energy of the middle 80% of its filled states, over all its element's atoms, and its marks are the means around their 10% and 90% points. Its count includes its share of the bonds, so a formally empty shell has one too.", "Energies are from the valence-band top, and states are counted down to −12 eV, or −17 for Sc 3d, Ta 5d, Sb 5s and Sb 5p. A shell may have gaps between its marks, so its centre is a mean and needn't be a level. Weight in a distant band can pull a mark far out, and the centre too.", "The shares of the highest filled and the lowest empty state are means over any states that are degenerate with them. Those within 0.3 eV can differ, since a flatter band nearby can outweigh that state.", "The rest of the states lies in shells that aren't named, such as most elements' outer s, or in no orbital, as between the atoms. Most metals' empty p shells aren't projected on, so their neighbours' counts and shares take in part of that weight.", "The d shell of Sc is wide enough to take in part of the neighbours' states, so its weight in the filled states can be too high.", "These states are calculated without spin–orbit coupling, which would split Ir 5d, Sb 5p and Ta 5d.", "The remaining notes are on the crystal's structure and ground state.", "With spin–orbit coupling a gap in r²SCAN is usually too narrow, so it needn't be nearer the real one than the gap without."], "caution": "The crystal's structure or ground state is in some doubt; see the notes after the results.", "values": {"filled_shells": {"Sc 3d": {"electrons_per_atom": 1.9, "centre_eV": -2.17, "lower_mark_eV": -6.2, "upper_mark_eV": -0.5}, "Ta 5d": {"electrons_per_atom": 3.9, "centre_eV": -2.95, "lower_mark_eV": -6.1, "upper_mark_eV": -0.8}, "Ir 5d": {"electrons_per_atom": 8.1, "centre_eV": -3.33, "lower_mark_eV": -5.2, "upper_mark_eV": -1.5}, "Sb 5s": {"electrons_per_atom": 1.5, "centre_eV": -10.45, "lower_mark_eV": -11.3, "upper_mark_eV": -5.9}, "Sb 5p": {"electrons_per_atom": 3.6, "centre_eV": -4.0, "lower_mark_eV": -6.3, "upper_mark_eV": -1.1}}, "shares_within_0.3_eV_of_the_valence_band_top_percent": {"Sc 3d": 41, "Ta 5d": 19, "Sb 5p": 16, "Ir 5d": 15, "Sb 5s": 1, "the rest": 8}, "shares_within_0.3_eV_of_the_conduction_band_bottom_percent": {"Ta 5d": 71, "Sc 3d": 9, "Ir 5d": 8, "Sb 5p": 6, "Sb 5s": 3, "the rest": 4}, "shares_of_the_highest_filled_state_percent": {"Sc 3d": 47, "Ta 5d": 20, "Sb 5p": 13, "Ir 5d": 12, "the rest": 7}, "shares_of_the_lowest_empty_state_percent": {"Ta 5d": 74, "Sc 3d": 10, "Ir 5d": 5, "Sb 5p": 4, "Sb 5s": 3, "the rest": 4}}, "structure": {"cell": {"a": 4.419, "b": 8.841, "c": 6.244}, "sites": [["Sc", "2a", 0, 0.1243, 0], ["Ta", "2a", 0, 0.623, 0.013], ["Ir", "2a", 0, 0.3865, 0.2726], ["Ir", "2a", 0, 0.8612, 0.2415], ["Sb", "2a", 0, 0.12, 0.4972], ["Sb", "2a", 0, 0.6315, 0.5181]], "relaxed_in": "r²SCAN", "starting_structure": "a calculated one from the Open Quantum Materials Database"}, "ground_state": {"method": "r²SCAN", "program": "our DFT code", "energy_above_hull_meV_per_atom": 0, "magnetic_order": "none"}, "notes_on_the_results": {"notes": ["The remaining notes are on the crystal's structure and ground state.", "Without spin–orbit coupling, a narrow gap in r²SCAN of a compound of Sb, Te, Hg or Tl can be too wide as well as too narrow."]}, "run_times": {"this_property": ["Our DFT code, r²SCAN single point with density of states (12 atoms, 140 k-points, 819-point k-mesh for the density of states): 47 s on 16 vCPUs (AMD EPYC)."]}}